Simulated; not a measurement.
{"formula": "CuAu6Al", "space_group": "I4/mmm", "property": "Mössbauer parameters", "of": {"nucleus": "197Au"}, "method": {"name": "r²SCAN", "program": "dft", "known_error": "Those of linear gold(I) were 11 to 38% too small, and those of square-planar gold(III) up to 1.9 mm/s off, most of all where the measured one is near zero."}, "notes": ["Spin–orbit coupling is left out, which can move the gradients at and beside Au. In our tests it moved some heavy elements' by next to nothing, and Bi's in Bi₂Se₃ by over half."], "structure": {"cell": {"a": 4.104, "c": 15.532}, "sites": [["Cu", "2a", 0, 0, 0], ["Au", "4e", 0, 0, 0.248], ["Au", "8g", 0, 0.5, 0.1118], ["Al", "2b", 0, 0, 0.5]], "relaxed_in": "r²SCAN", "starting_structure": "a guess, made by putting other elements into another crystal's structure, and relaxing or resizing it with learned potentials"}, "values": {"sites": {"Au1": {"isomer_shift_mm_per_s": null, "quadrupole_splitting_mm_per_s": 0.28, "Vzz_1e21_V_per_m2": 2.64, "asymmetry": 0, "Vzz_axis": "along c"}, "Au2": {"isomer_shift_mm_per_s": null, "quadrupole_splitting_mm_per_s": -0.69, "Vzz_1e21_V_per_m2": -6.52, "asymmetry": 0.05, "Vzz_axis": "at right angles to c"}}}, "ground_state": {"method": "r²SCAN", "program": "dft", "energy_above_hull_meV_per_atom": 0, "magnetic_order": "none"}, "notes_on_the_results": {"notes": ["The parameters are for atoms at rest. Velocities are for the γ ray of 77.3 keV. The splitting has the sign of eQVzz, for the ground level's tabulated quadrupole moment Q of +547 mb (Stone, IAEA, INDC(NDS)-0833, 2021). A site's number counts its element's sites in the structure's order.", "At Au1 the isomer shift comes out as −0.54 mm/s.", "At Au2 the isomer shift comes out as +1.03 mm/s.", "By Löwdin's projections in the DFT code, Au1's d orbitals hold 9.78 electrons, and dxy + dx²−y² − (dxz + dyz)/2 − dz² is 0.00, with z along the axis of Vzz; Au2's d orbitals hold 9.71 electrons, and dxy + dx²−y² − (dxz + dyz)/2 − dz² is −0.03, with z along the axis of Vzz. These counts move charge from anions to cations, so they compare only between sites with like neighbours, and to about 0.03 electron. A positive imbalance makes Vzz more positive, but uneven p orbitals, which aren't counted, often outweigh it.", "The isomer shift is against a source in Pt, from the density at the nucleus by a straight line that is fitted to the measured shifts of 12 sites. It misses those by nearly a fifth of their range, so the shift isn't given as a value."]}, "run_times": {"this_property": ["r²SCAN single point with electric field gradients (8 atoms, 3,087 k-points): 1.9 min on 4 vCPUs (Intel Xeon).", "r²SCAN single point with electric field gradients on a coarser k-mesh as a check (8 atoms, 1,600 k-points): 42 s on 4 vCPUs (Intel Xeon).", "r²SCAN single point (8 atoms, 800 k-points): 28 s on 4 vCPUs (AMD EPYC).", "Together these used 12 vCPU-minutes."]}}